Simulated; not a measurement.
{"formula": "CuCoO2", "space_group": "R-3m", "property": "electric field gradients and quadrupole couplings", "method": {"name": "r²SCAN+U (U = 2.3 eV on Co)", "program": "dft", "known_error": "In our tests on 74 crystals, none a known magnet or with a U, 83 quadrupole couplings lay typically 10% from the measured ones, but small ones can be far off, and in four salts with nearly degenerate d orbitals Fe's Mössbauer splittings were mostly 1.6 to 3 times too large."}, "notes": ["The gradients are for atoms at rest. Vzz is the tensor's principal value of largest size. A coupling is the size of eQVzz/h, for the isotope's tabulated quadrupole moment Q (Stone, IAEA, INDC(NDS)-0833, 2021).", "The remaining notes are on the crystal's structure and ground state.", "r²SCAN+U puts Cu's and Ag's filled d levels too high, so such a compound's gap is typically 0.8 to 1.5 eV too narrow, and can close."], "caution": "The crystal's structure or ground state is in some doubt; see the notes after the results.", "structure": {"cell": {"a": 2.837, "c": 16.889}, "sites": [["Cu", "3a", 0, 0, 0], ["Co", "3b", 0, 0, 0.5], ["O", "6c", 0, 0, 0.1088]], "relaxed_in": "r²SCAN+U (U = 2.3 eV on Co)", "starting_structure": "a calculated one from the Materials Project"}, "values": {"sites": {"Cu": {"Vzz_1e21_V_per_m2": -7.91, "asymmetry": 0.0, "Vzz_axis": "along c (towards a neighbouring O)", "isotope": "63Cu", "quadrupole_coupling_size_MHz": 42.1, "highest_NQR_line_MHz": 21.0}, "Co": {"Vzz_1e21_V_per_m2": 0.31, "asymmetry": 0.0, "isotope": "59Co", "quadrupole_coupling_size_MHz": 3.14, "highest_NQR_line_MHz": 0.672}, "O": {"Vzz_1e21_V_per_m2": 1.76, "asymmetry": 0.0, "isotope": "17O", "quadrupole_coupling_size_MHz": 1.09, "highest_NQR_line_MHz": 0.328}}}, "ground_state": {"method": "r²SCAN+U", "program": "dft", "energy_above_hull_meV_per_atom": 0, "magnetic_order": "none"}, "notes_on_the_results": {"notes": ["By Löwdin's projections, Cu's d orbitals hold 9.63 electrons, and dxy + dx²−y² − (dxz + dyz)/2 − dz² is +0.30, with z along the axis of Vzz. These counts move charge from anions to cations, so they compare only between sites with like neighbours, and to about 0.03 electron. A positive imbalance makes Vzz more positive, but uneven p orbitals, which aren't counted, often outweigh it.", "The remaining notes are on the crystal's structure and ground state.", "One compound that might be among its lowest competing phases, Cu₅Co₁₉O₃₂ (structure by analogy, space group R3m, with 56 atoms in its primitive cell), went uncalculated, so the energy above the hull may be too low."]}, "run_times": {"this_property": ["r²SCAN+U single point with electric field gradients (4 atoms, 1,323 k-points): 12 s on 4 vCPUs (Intel Xeon).", "r²SCAN+U single point (4 atoms, 1,323 k-points): 15 s on 4 vCPUs (Intel Xeon).", "Together these used 1.8 vCPU-minutes."]}}